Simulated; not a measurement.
{"formula": "KRu(PO4)2", "space_group": "P-1", "property": "refractive index and optical absorption", "method": {"name": "r²SCAN by independent particles, moved to HSE06's gap, without excitons, local fields, phonons or spin–orbit coupling", "program": "dft", "known_error": "We have no test on magnets, and in our tests on 54 other crystals with direct gaps over 1.2 eV, it missed the refractive index measured below the gap by 3% on average."}, "notes": ["The onsets share the error of HSE06's gap. In our one test on a magnet of a 4d or 5d metal HSE06's gap was about 2 eV wider than the measured one, and in 44 magnetic insulators of 3d metals it missed by 0.7 eV on average.", "The remaining notes are on the crystal's structure and ground state.", "r²SCAN can choose the wrong magnetic order, or give one to a crystal that really has none."], "caution": "Some of these results are doubtful; see the notes after them.", "structure": {"cell": {"a": 4.786, "b": 4.819, "c": 8.008, "alpha": 86.27, "beta": 86.13, "gamma": 65.24}, "sites": [["K", "1a", 0, 0, 0], ["Ru", "1b", 0, 0, 0.5], ["P", "2i", 0.37, 0.3687, 0.3013], ["O", "2i", 0.2317, 0.2383, 0.4517], ["O", "2i", 0.2603, 0.716, 0.3347], ["O", "2i", 0.2736, 0.7791, 0.6787], ["O", "2i", 0.2961, 0.3247, 0.1315]], "relaxed_in": "r²SCAN", "starting_structure": "a calculated one, made by putting other elements into a structure from the Materials Project or the Crystallography Open Database and relaxing it with the learned potential PET-OMat"}, "values": {"refractive_index_at_long_wavelengths": 2.1, "electronic_permittivity": 4.43, "refractive_index_at_589_nm": 2.54, "refractive_index_at_589_nm_by_polarisation": {"nearly perpendicular to the ab plane": 2.27, "at 19° from b": 2.53, "at 42° from a": 2.81}, "birefringence_at_long_wavelengths": 0.171, "birefringence_at_589_nm": 0.538, "abbe_number": null, "onset_of_direct_absorption_at_1_per_μm_eV": 2.18, "onset_above_band_gap_eV": 0.01, "onset_of_direct_absorption_at_10_per_μm_eV": 2.55, "direct_absorption_at_589_nm_per_μm": 0, "efficiency_of_an_ideal_solar_cell_0.5_μm_thick_by_direct_absorption_percent": 18.9}, "ground_state": {"method": "r²SCAN", "program": "dft", "energy_above_hull_meV_per_atom": 0, "magnetic_order": "antiferromagnetic"}, "notes_on_the_results": {"notes": ["Every transition is moved up by 1.13 eV, which makes the least direct gap 2.17 eV, as in HSE06. That is also its band gap.", "The transition across r²SCAN's least direct gap is weak: its Kane energy 2|p|²/m is 0.05 eV, as a mean over polarisations. No transition at that point up to 3.0 eV higher has a mean Kane energy of 1 eV.", "Some polarisation reaches 1 per μm at 2.17 eV, and at 2.38 eV all of them do, a spread of 0.21 eV. The first polarisation lies at 11° from a and the last nearly perpendicular to the ab plane, 84° apart.", "Up to 9 eV, the mean ε₂, smoothed by 0.1 eV, has 5 peaks, of which the lowest in energy and the most prominent are 5.9 at 2.7 eV, 2.6 at 5.0 eV, 2.1 at 6.1 eV and 2.3 at 6.8 eV.", "The mean index rises by 0.9546 from 656 to 486 nm, for an Abbe number of 1.6, which doesn't count, since the crystal absorbs at or near those wavelengths.", "Sunlight (AM1.5G) offers 11.2 mA/cm² above the band gap of 2.17 eV, of which a film 500 nm thick on a mirror, with no reflection at its front, absorbs 11.0. With only the radiative loss of a perfect absorber with that gap, a film's efficiency would be 18.9%. That is as uncertain as the absorption near the edge.", "The shift exceeds the gap that it corrects, so the strength of the absorption near the edge is uncertain. Where that absorption is strong, the index is uncertain too, even at long wavelengths. In a magnet one shift for all transitions is crude, and those within an ion's own shell, which colour many such crystals, are missing.", "The remaining notes are on the crystal's structure and ground state.", "The crystal's relaxation began in space group C2/m with 12 atoms in the primitive cell, and didn't keep that symmetry.", "Without a U, the gap in r²SCAN of a compound with moments on an open d shell can be several times too narrow.", "The ground state leaves out spin–orbit coupling, which is strong on Ru, and can change or remove the moments, and with them the order and any gap."]}, "run_times": {"this_property": ["HSE06 single point with band energies (24 atoms, 32 k-points, bands at 1 k-point, spin-polarised): 1.8 min on 16 vCPUs (Intel Xeon).", "r²SCAN single point with independent-particle optics (24 atoms, 128 k-points, 165 bands, k·p interpolation between the k-points, spin-polarised): 2.2 min on 16 vCPUs (Intel Xeon).", "r²SCAN single point with independent-particle optics (24 atoms, 128 k-points, 1 k-point for the optics, 41 empty bands, spin-polarised): 67 s on 16 vCPUs (Intel Xeon).", "Together these used 81 vCPU-minutes."]}}